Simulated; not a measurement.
{"formula": "ThIrAl", "space_group": "P-62m", "property": "Bader charges", "method": {"name": "r²SCAN, with Bader's analysis of the density", "program": "our DFT code", "known_error": "In our tests on over 100 crystals, our DFT code's and VASP's mean charges of an element differed by 0.01 e in the median, and by about 0.3 e at most, in perchlorates, where our DFT code's match a calculation with all the electrons."}, "notes": ["Sites are numbered by element in the order of the structure's list, and are given only where an element's atoms differ by 0.05 e or more.", "A Bader charge is not an oxidation state: in a salt it's usually smaller, and in an alloy it also counts how the atoms share the space.", "Our own script averages the atoms' charges, and gives any maximum of the density on a bond between two like atoms of a non-metal or metalloid to those atoms.", "Electrons between the atoms, as in an electride, count as an atom's unless the density has a maximum there.", "The values leave out spin–orbit coupling."], "caution": "The crystal's structure or ground state is in some doubt; see the notes after the results.", "structure": {"cell": {"a": 7.183, "c": 4.159}, "sites": [["Th", "3f", 0.4206, 0, 0], ["Ir", "1a", 0, 0, 0], ["Ir", "2d", "1/3", "2/3", 0.5], ["Al", "3g", 0.7734, 0, 0.5]], "relaxed_in": "r²SCAN", "starting_structure": "a calculated one from the Materials Project"}, "values": {"mean_charges_e": {"Th": 1.66, "Ir": -2.97, "Al": 1.31}, "charges_of_unlike_sites_e": {"Ir1": -4.02, "Ir2": -2.44}, "mean_basin_volumes_Å3": {"Th": 21.3, "Ir": 30.5, "Al": 10.1}}, "ground_state": {"method": "r²SCAN", "program": "our DFT code", "energy_above_hull_meV_per_atom": 0, "magnetic_order": "none"}, "notes_on_the_results": {"notes": ["The remaining notes are on the crystal's structure and ground state.", "Learned potentials relaxed some other structures of this formula and put them higher, and DFT didn't calculate them, so one may still be lower."]}, "run_times": {"this_property": ["Our DFT code, r²SCAN single point with Bader charges (9 atoms, 588 k-points): 26 s on 4 vCPUs (AMD EPYC)."]}}